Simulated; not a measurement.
{"formula": "Ca2Rh3Ir2B4", "space_group": "Fmmm", "property": "electric field gradients and quadrupole couplings", "method": {"name": "r²SCAN", "program": "dft", "known_error": "These runs use's own PAW data, which differ from the ground state's."}, "notes": ["The gradients are for atoms at rest. Vzz is the tensor's principal value of largest size. A coupling is the size of eQVzz/h, for the isotope's tabulated quadrupole moment Q (Stone, IAEA, INDC(NDS)-0833, 2021). A site's number counts its element's sites in the structure's order.", "Spin–orbit coupling is left out, which can move the gradients at and beside Ir. In our tests it moved some heavy elements' by next to nothing, and Bi's in Bi₂Se₃ by over half."], "caution": "Some of these results are doubtful; see the notes after them.", "values": {"sites": {"Ca": {"Vzz_1e21_V_per_m2": -3.0, "asymmetry": 0.93, "isotope": "43Ca", "quadrupole_coupling_size_MHz": 2.96, "highest_NQR_line_MHz": 0.575}, "Rh1": {"Vzz_1e21_V_per_m2": 9.17, "asymmetry": 0.65}, "Rh2": {"Vzz_1e21_V_per_m2": 4.47, "asymmetry": 0.28}, "Ir": {"Vzz_1e21_V_per_m2": 29.9, "asymmetry": 0.34, "Vzz_axis": "along b", "isotope": "191Ir", "quadrupole_coupling_size_MHz": 590, "highest_NQR_line_MHz": 301}, "B": {"Vzz_1e21_V_per_m2": 0.97, "asymmetry": 0.6, "isotope": "11B", "quadrupole_coupling_size_MHz": 0.954, "highest_NQR_line_MHz": 0.505}}}, "structure": {"cell": {"a": 5.469, "b": 9.799, "c": 11.252}, "sites": [["Ca", "8i", 0, 0, 0.3585], ["Rh", "4a", 0, 0, 0], ["Rh", "8e", 0.25, 0.25, 0], ["Ir", "8f", 0.25, 0.25, 0.25], ["B", "16m", 0, 0.1586, 0.1322]], "relaxed_in": "r²SCAN", "starting_structure": "a calculated one from the Open Quantum Materials Database"}, "ground_state": {"method": "r²SCAN", "program": "dft", "energy_above_hull_meV_per_atom": 5, "magnetic_order": "none"}, "notes_on_the_results": {"notes": ["By Löwdin's projections in the DFT code, Ir's d orbitals hold 7.84 electrons, and dxy + dx²−y² − (dxz + dyz)/2 − dz² is −0.34, with z along the axis of Vzz. These counts move charge from anions to cations, so they compare only between sites with like neighbours, and to about 0.03 electron. A positive imbalance makes Vzz more positive, but uneven p orbitals, which aren't counted, often outweigh it.", "The gradient at Ir is less sure than the known error says.", "At Ca, Rh1, Rh2 and B, a coarser mesh of k-points may change the gradient by up to a quarter, or by 0.04 × 10²¹ V/m² where it is small.", "Where the asymmetry is near 1, Vzz's sign and axis say little."]}, "run_times": {"this_property": ["r²SCAN single point with electric field gradients (11 atoms, 1,372 k-points): 65 s on 4 vCPUs (Intel Xeon).", "r²SCAN single point with electric field gradients on a coarser k-mesh as a check (11 atoms, 9×9×9 k-mesh): 56 s on 4 vCPUs (Intel Xeon).", "r²SCAN single point (11 atoms, 9×9×9 k-mesh): 10 s on 16 vCPUs (AMD EPYC).", "Together these used 11 vCPU-minutes."]}}